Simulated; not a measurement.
{"material": "amorphous Al₄₇Si₂₁Hf₁₉Ti₁₃ oxide", "nominal_atomic_percent": {"Al": 17.0, "Hf": 6.87, "O": 63.83, "Si": 7.59, "Ti": 4.7}, "how_its_cells_were_made": "The learned potential PET-MAD-S 1.6 cooled 6 melts of about 100 atoms (starting temperature 3200 to 3900 K) at 70 to 87 K/ps, with its pressure corrected to DFT's, to 45% of their starting temperature, and then to 300 K in a few ps. VASP, in r²SCAN+rVV10 without spin, then relaxed each glass's atoms and volume at 0 K. Springs kept the hot anions from pairing. So fast a quench leaves more disorder than a real glass has, and the composition may really crystallise or unmix.", "cell": "Number 1 of 6. One cell's values scatter about the glass's.", "atoms_in_the_cell": {"Al": 16, "Hf": 7, "O": 62, "Si": 7, "Ti": 5}, "structure": {"method": "A learned potential's quench, last relaxed in r²SCAN+rVV10 by our DFT code.", "cubic_cell_side_angstrom": 10.496, "positions_angstrom": {"Al": [[3.28, 7.36, 4.29], [0.78, 3.06, 9.05], [8.58, 7.7, 7.71], [5.3, 8.39, 2.65], [5.11, 8.82, 10.02], [0.21, 3.67, 5.32], [1.57, 1.75, 1.48], [8.67, 4.12, 10.38], [3.47, 10.2, 8.14], [2.56, 4.04, 6.69], [0.02, 9.55, 0.82], [6.47, 9.26, 7.19], [3.17, 10.09, 0.78], [8.81, 2.38, 7.53], [6.39, 3.96, 8.97], [9.22, 0.77, 5.07]], "Hf": [[3.61, 2.8, 9.76], [3.14, 5.53, 1.86], [4.36, 2.41, 2.62], [5.28, 5.97, 6.57], [2.08, 1.02, 4.82], [7.47, 6.76, 0.41], [0.28, 6.33, 10.33]], "O": [[4.82, 6.71, 4.86], [6.5, 6.79, 2.26], [0.62, 7.97, 0.72], [8.0, 9.51, 8.12], [5.22, 9.52, 8.34], [8.24, 1.09, 3.43], [6.86, 4.78, 7.43], [7.09, 5.01, 10.16], [3.95, 6.78, 7.86], [8.95, 7.18, 9.39], [7.69, 4.14, 3.06], [9.09, 5.66, 0.94], [1.45, 10.48, 1.18], [9.05, 9.65, 1.75], [1.87, 7.78, 5.54], [7.18, 5.53, 5.19], [10.24, 4.33, 9.59], [10.48, 7.25, 3.73], [4.17, 4.39, 6.27], [9.07, 9.55, 4.42], [3.66, 3.75, 1.18], [6.74, 9.31, 3.07], [10.43, 2.4, 1.85], [1.1, 6.73, 8.46], [6.04, 1.66, 1.94], [4.24, 1.14, 4.32], [2.28, 2.09, 3.1], [3.88, 7.23, 2.52], [5.27, 7.01, 10.1], [8.0, 3.1, 8.86], [1.44, 9.83, 3.77], [1.59, 10.11, 8.13], [3.75, 1.37, 8.51], [6.03, 10.09, 5.76], [0.38, 0.16, 5.85], [1.09, 5.04, 6.22], [4.69, 4.62, 9.06], [9.71, 9.99, 9.76], [2.26, 3.74, 8.37], [3.36, 10.34, 6.21], [7.04, 8.74, 10.39], [7.35, 0.68, 10.19], [6.87, 7.54, 7.11], [10.39, 1.85, 8.12], [4.73, 9.32, 1.24], [10.12, 2.19, 4.49], [10.09, 8.47, 6.89], [1.07, 5.52, 1.71], [2.23, 5.84, 3.79], [3.55, 1.31, 1.0], [9.2, 6.2, 6.85], [8.13, 2.81, 0.97], [4.88, 4.36, 3.2], [10.31, 4.56, 3.83], [1.64, 2.42, 10.37], [2.83, 6.04, 10.37], [8.4, 1.05, 6.55], [3.34, 9.3, 9.74], [4.2, 9.03, 4.08], [5.75, 2.65, 10.04], [9.09, 3.74, 6.32], [1.73, 2.73, 5.81]], "Si": [[6.81, 1.93, 0.56], [4.09, 6.14, 9.34], [4.6, 10.23, 5.11], [8.12, 5.07, 6.42], [0.65, 5.84, 3.27], [8.17, 9.95, 3.06], [8.07, 9.84, 9.74]], "Ti": [[10.49, 10.35, 7.73], [0.71, 6.78, 6.82], [0.4, 8.81, 4.74], [6.45, 5.3, 3.45], [9.11, 2.79, 2.88]]}}, "density": {"method": "The volume that VASP's r²SCAN+rVV10 gave after the learned potential's quench.", "known_error": "It was 4% from the measured density (root mean square) in 45 oxide glasses and dense films.", "g_per_cm3": 4.46}, "thermal_conductivity": {"method": "Calculated by the harmonic theory of Allen and Feldman, in r²SCAN+rVV10 without spin, by our plane-wave PAW DFT code. That relaxed the cell's atoms again at its volume, to 0.003 eV/Å, and found its force constants by perturbation theory, at 500 eV and Γ. They were interpolated to 4×4×4 wavevectors, with the long-ranged forces of the Born charges. A mode's diffusivity sums its couplings to the others by the heat flux, and we gave that sum's delta function a Gaussian's standard deviation of 1.4 meV, which is four spacings of the lower half of the modes. The modes have Bose–Einstein statistics, and the structure is frozen at every temperature. Anharmonicity, the long free paths of sound waves, any electrons' heat and a film's interfaces are left out.", "known_error": "It usually reads low, and it failed its check on films. For about 55 bulk oxide glasses at room temperature, it gave a median 0.8 of the measured value, and 0.65 to 1.1 for eight in ten. About a quarter of those were measured as diffusivities, which we multiplied by our own heat capacities. For 19 oxide and nitride films the median was 0.8 too, but that range was 0.5 to 1.6, and it predicted the changes between one laboratory's films no better than assuming none. In–Zn and In–Ga–Zn oxides read 0.45 to 0.75, and no oxide of Hf or Zr could be checked. Other temperatures are nearly unchecked, and the cold values can be much lower still, as Si₃N₄'s was at 100 K.", "at_300_k_w_per_m_k": 0.917, "along_x_y_and_z_at_300_k_w_per_m_k": [0.976, 0.906, 0.87], "by_temperature_w_per_m_k": {"100 K": 0.398, "150 K": 0.589, "200 K": 0.732, "250 K": 0.838, "300 K": 0.917, "400 K": 1.02, "500 K": 1.08, "600 K": 1.12}}, "dielectric_response": {"method": "Perturbation theory in r²SCAN+rVV10 by our DFT code, on a shifted 2×2×2 mesh, with the ions' part from the harmonic modes at Γ. One soft mode can dominate that part in a cell.", "known_error": "These weren't themselves checked against measurements. In 356 oxide cells both constants were a median 2% above those of a method in VASP, whose static constant erred by about 25% against measured oxides. That one was 1.6 to 1.8 times too high for five of nine films with much La or Zr, and only 0.4 to 0.6 of the four highest measured constants, those of Nb₂O₅, SrTa₂O₆, LaLuO₃ and a bismuth borate.", "electronic_dielectric_constant": 3.28, "static_dielectric_constant": 10.0, "mean_born_charges_e": {"Al": 2.9, "Hf": 4.56, "O": -1.99, "Si": 3.46, "Ti": 4.23}}, "run_times": ["r²SCAN+rVV10 relaxation, perturbation theory with a field and Allen–Feldman sums in our DFT code (97 atoms): 439 s on 16 vCPUs (AMD EPYC)."]}